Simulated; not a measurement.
{"formula": "Rb2Co2O3", "space_group": "Pnma", "property": "band gap and magnetic moments under pressure", "method": {"name": "r²SCAN+U (U = 2.3 eV on Co), from cells of slightly less and more volume with the shape and atoms relaxed, at 0 K", "program": "dft", "known_error": "In our tests of r²SCAN on nine mostly stiff crystals without moments, the gap's dE/d ln V was on average 1.0 eV from the measured one and its dE/dP 7 meV per GPa, though a soft crystal's error per GPa can be many times that, and those tests say nothing of a magnet's slopes."}, "notes": ["The remaining notes are on the crystal's structure and ground state.", "In our tests on oxides, the gap in r²SCAN with a U missed measured ones by 0.5 eV on average, and was about as often too wide as too narrow.", "r²SCAN+U can choose the wrong magnetic order, or give one to a crystal that really has none."], "caution": "Some of these results are doubtful; see the notes after them.", "values": {"gap_slope_with_pressure_meV_per_GPa": 5.1, "gap_slope_with_log_volume_eV": -0.18, "least_direct_gap_slope_with_log_volume_eV": -0.18, "log_moment_slope_with_log_volume": 0.12, "hydrostatic_bulk_modulus_GPa": 35.2}, "structure": {"cell": {"a": 11.846, "b": 6.072, "c": 7.937}, "sites": [["Rb", "4c", 0.0607, 0.25, 0.1232], ["Rb", "4c", 0.38, 0.25, 0.9985], ["Co", "4c", 0.1473, 0.25, 0.7251], ["Co", "4c", 0.2674, 0.25, 0.4053], ["O", "4c", 0.1236, 0.25, 0.4862], ["O", "8d", 0.1448, -0.0103, 0.8385]], "relaxed_in": "r²SCAN+U (U = 2.3 eV on Co)", "starting_structure": "a measured one from the Crystallography Open Database"}, "ground_state": {"method": "r²SCAN+U", "program": "dft", "energy_above_hull_meV_per_atom": 17, "band_gap_eV": 1.82, "magnetic_order": "ferrimagnetic"}, "notes_on_the_results": {"notes": ["With 2% less and more volume (steps of 0.02 in ln V), and the shape and atoms relaxed, in the same magnetic order, the pressure changes by +0.74 and −0.67 GPa, which is a bulk modulus of 35.2 GPa. Each 1% of volume changes a by 0.42%, b by 0.16% and c by 0.43%.", "The r²SCAN+U gap changes by +2 meV when squeezed and by −5 meV when stretched, so dE/d ln V is −0.18 eV and dE/dP is 5.1 meV per GPa. The two sides differ, so that slope is rough.", "The gap stays direct, so the least direct gap has nearly the same slope.", "The integral of the spin density's size, which is 0.80 μB per atom, changes by −0.24% when squeezed and by +0.23% when stretched, so d ln m/d ln V is 0.12.", "Its elastic constants didn't settle whether the structure is mechanically stable, and these results are for it with its symmetry kept.", "A slope of under 1 eV in the volume is within the method's error, so even its sign is unsure.", "The remaining notes are on the crystal's structure and ground state.", "Learned potentials relaxed some other structures of this formula and put them higher, and DFT didn't calculate them, so one may still be lower.", "Its opposed Co moments are equal, as in an antiferromagnet, and it counts as ferrimagnetic only because no symmetry relates their sites."]}, "run_times": {"this_property": ["r²SCAN+U relaxation in a fixed cell, 8 runs (28 atoms, 72 k-points, spin-polarised): from 56 s (2 steps) to 3.5 min (7 steps) on 16 vCPUs, summing to 17 min.", "r²SCAN+U single point with band energies, 3 runs (28 atoms, 72 k-points, bands at 34 k-points, spin-polarised): 55 to 95 s each on 16 vCPUs (Intel Xeon), summing to 3.7 min.", "Together these used 5.4 vCPU-hours."]}}